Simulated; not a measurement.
{"formula": "Zr3Fe8Ga", "space_group": "P3m1", "property": "magnetic ground state among collinear orders", "method": {"name": "r²SCAN", "program": "dft", "known_error": "On metals of V to Ni other than oxides and halides in our tests, it told rightly whether a magnet has a net moment or is an antiferromagnet in 82 of 96, made strong magnets' net moments 14% too large on average, and gave moments to 13 of 22 that have no magnetic order. Its competing phases and elements may have used any of our builds. Put on one zero, their energies agreed within 0.13 meV per atom in nine of ten, but about one magnetic run in fifty ended in another state."}, "notes": ["The moments are spins alone, and a site's is that within a sphere whose radius is about 0.4 of its atom's shortest bond.", "A label such as Zr1 counts that element's sites, in the structure's order.", "Moments that are too large can reverse the polarisation's sign, as they do in iron.", "r²SCAN puts the magnetic metals Cr, Fe and Co too low in energy beside many of their compounds, so one that has been made can seem unstable, most of all where that element is among its competing phases.", "In our tests r²SCAN made most magnetic metals' net moments too large, a few by over half. A weak moment can be several times too large, and even a large one may not be real."], "caution": "Some of these results are doubtful; see the notes after them.", "structure": {"cell": {"a": 4.965, "c": 8.082}, "sites": [["Zr", "1a", 0, 0, 0], ["Zr", "1a", 0, 0, 0.385], ["Zr", "1b", "1/3", "2/3", 0.5224], ["Fe", "1c", "2/3", "1/3", 0.4451], ["Fe", "1c", "2/3", "1/3", 0.945], ["Fe", "3d", 0.4984, 0.5016, 0.1949], ["Fe", "3d", 0.833, 0.167, 0.6975], ["Ga", "1b", "1/3", "2/3", 0.8925]], "relaxed_in": "r²SCAN", "starting_structure": "a calculated one, made by putting other elements into a structure from the Materials Project or the Crystallography Open Database and relaxing it with the learned potential PET-OMat"}, "values": {"magnetic_order": "ferrimagnetic", "kind_of_order_is_decided_in_this_method": true, "net_moment_μB_per_formula_unit": 15.24, "magnetisation_T": 1.03, "site_moments_μB": {"Zr1": -0.69, "Zr2": -0.72, "Zr3": -0.64, "Fe1": 2.5, "Fe2": 2.55, "Fe3": 2.49, "Fe4": 2.47, "Ga": -0.1}, "spin_polarisation_at_fermi_level_percent": -26, "list_of_orders": [{"order": "parallel spins on Fe1, Fe2, Fe3 and Fe4 with Zr1, Zr2 and Zr3 opposed", "energy_meV_per_magnetic_atom": 0}, {"order": "spins opposed in all of the Fe2–Fe4 pairs at 2.46 Å, none of the Fe2–Fe3 pairs at 2.49 Å, none of the Fe1–Fe3 pairs at 2.49 Å and none of the Fe1–Fe4 pairs at 2.49 Å", "energy_meV_per_magnetic_atom": 18.9}, {"order": "spins opposed in none of the Fe2–Fe4 pairs at 2.46 Å, all of the Fe2–Fe3 pairs at 2.49 Å, none of the Fe1–Fe3 pairs at 2.49 Å and none of the Fe1–Fe4 pairs at 2.49 Å", "energy_meV_per_magnetic_atom": 52}]}, "ground_state": {"method": "r²SCAN", "program": "dft", "energy_above_hull_meV_per_atom": 75}, "notes_on_the_results": {"notes": ["By their coarse meshes of k-points, the list's energies can be several meV off.", "The polarisation is averaged over about 0.1 eV, and is negative since it favours the minority spin.", "Another structure of this formula, one built by analogy with a form of Zr₃Fe₈Al, in space group R3m, lies 18 meV per atom below the crystal.", "This is the lowest state found from 22 collinear starts. The list's distances and energies, per Fe, are from rougher runs with fewer k-points, on the structure relaxed from parallel spins. With the two compared states relaxed and with the full k-points, the best other state whose large spins aren't parallel lies 10.1 meV per Fe higher. The list leaves out further states, from +70 up."]}}